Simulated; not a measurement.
{"material": "amorphous Sb₃₁Ge₇Se₆₂", "nominal_atomic_percent": {"Ge": 7.0, "Sb": 31.0, "Se": 62.0}, "how_its_cells_were_made": "A learned potential (a NEP) cooled 6 melts of about 100 atoms (starting temperature 1200 K) at 0.7 K/ps, under 0.3 GPa, and another, PET-MAD, annealed them. VASP, in r²SCAN+rVV10 without spin, then relaxed each glass's atoms and volume at 0 K. The melts were cooled under a load, which was chosen to bring six trial glasses near their measured densities. So fast a quench leaves more disorder than a real glass has, and the composition may really crystallise or unmix.", "cell": "Number 4 of 6. One cell's values scatter about the glass's.", "atoms_in_the_cell": {"Ge": 7, "Sb": 32, "Se": 64}, "structure": {"method": "A learned potential's quench, last relaxed in r²SCAN+rVV10 by our DFT code.", "cubic_cell_side_angstrom": 14.513, "positions_angstrom": {"Ge": [[4.91, 10.9, 10.85], [1.14, 11.54, 1.06], [13.71, 5.91, 11.51], [2.94, 6.22, 1.29], [11.62, 4.02, 9.18], [12.81, 13.43, 2.5], [10.99, 3.89, 12.88]], "Sb": [[10.92, 11.38, 10.76], [11.04, 0.62, 11.11], [3.24, 0.89, 9.49], [11.79, 2.47, 1.75], [2.31, 10.08, 8.03], [7.22, 10.92, 6.49], [9.44, 12.85, 2.15], [3.77, 12.72, 5.8], [8.82, 8.2, 3.31], [0.18, 13.25, 8.85], [7.01, 6.11, 0.09], [13.14, 9.35, 5.72], [1.75, 12.89, 12.32], [1.8, 8.69, 13.3], [5.42, 11.51, 2.76], [1.18, 2.75, 4.36], [7.21, 13.53, 11.49], [1.79, 5.25, 9.58], [8.8, 5.77, 6.41], [4.36, 3.4, 12.44], [4.18, 2.36, 2.33], [5.74, 8.13, 8.45], [7.65, 1.9, 0.28], [5.33, 4.43, 8.44], [6.83, 1.64, 5.01], [12.44, 5.08, 4.35], [2.02, 9.09, 3.89], [12.17, 9.68, 1.87], [8.99, 9.49, 13.97], [7.83, 1.53, 8.32], [10.01, 8.95, 8.22], [12.99, 1.29, 6.63]], "Se": [[12.56, 13.32, 7.42], [6.89, 8.73, 1.8], [12.69, 6.1, 9.35], [11.17, 13.19, 4.18], [7.97, 7.53, 12.63], [4.25, 12.2, 9.04], [6.45, 3.57, 2.03], [4.33, 8.62, 10.66], [6.69, 4.26, 5.82], [7.27, 12.53, 4.44], [11.36, 7.57, 6.49], [5.41, 1.79, 10.64], [9.83, 3.79, 10.79], [10.45, 7.83, 0.98], [0.85, 6.91, 0.39], [10.42, 10.2, 3.81], [2.53, 3.89, 1.02], [3.75, 3.27, 4.75], [14.44, 4.31, 5.96], [12.37, 1.95, 12.93], [4.05, 11.78, 12.87], [9.64, 4.18, 0.27], [4.06, 6.48, 7.34], [12.26, 9.87, 9.1], [9.71, 11.22, 7.04], [8.43, 13.71, 9.21], [10.92, 2.95, 4.13], [6.59, 12.67, 0.62], [11.19, 9.5, 12.46], [9.36, 13.96, 12.9], [3.67, 13.44, 3.31], [0.99, 0.78, 6.09], [7.29, 10.91, 11.19], [13.58, 8.04, 3.46], [4.51, 7.01, 14.21], [12.85, 13.17, 11.32], [8.89, 0.87, 2.41], [1.66, 13.69, 0.28], [1.93, 0.97, 11.73], [6.82, 4.15, 12.7], [0.56, 10.88, 9.84], [13.37, 4.57, 2.0], [13.91, 0.95, 2.51], [12.18, 5.91, 13.26], [0.41, 7.91, 11.18], [2.55, 3.15, 8.24], [11.66, 12.9, 0.53], [0.66, 4.08, 11.62], [4.09, 5.45, 10.82], [5.48, 0.17, 0.15], [9.0, 0.8, 6.12], [7.35, 8.45, 5.55], [5.56, 0.89, 7.18], [0.78, 8.19, 6.6], [14.4, 10.46, 13.85], [13.17, 2.18, 9.17], [3.15, 6.76, 3.62], [10.49, 3.77, 7.13], [9.33, 5.72, 3.71], [1.28, 12.0, 6.54], [4.18, 10.15, 5.37], [7.31, 6.21, 9.18], [2.95, 10.05, 1.46], [14.43, 11.74, 3.1]]}}, "density": {"method": "The volume that VASP's r²SCAN+rVV10 gave after the learned potential's quench.", "known_error": "It was about 4% under the measured density in 32 chalcogenide glasses and films.", "g_per_cm3": 5.14}, "thermal_conductivity": {"method": "Calculated by the harmonic theory of Allen and Feldman, in r²SCAN+rVV10 without spin, by our plane-wave PAW DFT code. That relaxed the cell's atoms again at its volume, to 0.003 eV/Å, and found its force constants by perturbation theory, at 300 eV and Γ. They were interpolated to 4×4×4 wavevectors, with the long-ranged forces of the Born charges. A mode's diffusivity sums its couplings to the others by the heat flux, and we gave that sum's delta function a Gaussian's standard deviation of 0.33 meV, which is four spacings of the lower half of the modes. The modes have Bose–Einstein statistics, and the structure is frozen at every temperature. Anharmonicity, the long free paths of sound waves, any electrons' heat and a film's interfaces are left out.", "known_error": "It usually reads low, and it failed its check on changes. For about 35 chalcogenide glasses and films at room temperature, it gave a median of about 0.75 of the measured value, and 0.6 to 1.15 for eight in ten. Most bulk selenides read about 0.7, as did Ge₂Sb₂Te₅, the best-measured film, while one laboratory's films and two Te-rich glasses mostly read high. It followed the changes among bulk Ge–Ga–Se glasses, but among like tellurides it did worse than assuming none. Other temperatures are unchecked, and many such glasses soften or crystallise below 600 K.", "at_300_k_w_per_m_k": 0.185, "along_x_y_and_z_at_300_k_w_per_m_k": [0.186, 0.188, 0.182], "by_temperature_w_per_m_k": {"100 K": 0.167, "150 K": 0.177, "200 K": 0.182, "250 K": 0.184, "300 K": 0.185, "400 K": 0.186, "500 K": 0.187, "600 K": 0.187}, "notes_on_the_results": {"cautions": ["It had an imaginary mode of 8.7 cm⁻¹ at Γ, and was pushed along that and relaxed again."]}}, "dielectric_response": {"method": "Perturbation theory in r²SCAN+rVV10 by our DFT code, on one shifted k-point, with the ions' part from the harmonic modes at Γ. One soft mode can dominate that part in a cell.", "known_error": "These weren't checked against measurements, and defect levels in a quenched cell's gap can inflate them. In 99 chalcogenide cells the electronic constant was a median 6% above that of a method in VASP, and the static one 9%. In this cell, the program warned that the k-points may be too few for this response.", "electronic_dielectric_constant": 10.2, "static_dielectric_constant": 28.0, "mean_born_charges_e": {"Ge": 2.74, "Sb": 3.24, "Se": -1.92}}, "run_times": ["r²SCAN+rVV10 relaxation, perturbation theory with a field and Allen–Feldman sums in our DFT code (103 atoms): 2,393 s on 16 vCPUs (AMD EPYC)."]}